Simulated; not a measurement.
{"formula": "Tl2Zr2SnSe6", "space_group": "C2/m", "property": "electric field gradients and quadrupole couplings", "method": {"name": "r²SCAN+rVV10", "program": "dft", "known_error": "In our tests on 74 crystals, 83 quadrupole couplings of various elements lay typically 10% from the measured ones, and within 25% four times in five, though small ones can be far off."}, "notes": ["The gradients are for atoms at rest. Vzz is the tensor's principal value of largest size. A coupling is the size of eQVzz/h, for the isotope's tabulated quadrupole moment Q (Stone, IAEA, INDC(NDS)-0833, 2021). A site's number counts its element's sites in the structure's order.", "Spin–orbit coupling is left out, which can move the gradients at and beside Tl and Sn. In our tests it moved some heavy elements' by next to nothing, and Bi's in Bi₂Se₃ by over half.", "We haven't compared a gradient at Tl with measurement, so the known error doesn't cover it.", "The remaining notes are on the crystal's structure and ground state.", "Without spin–orbit coupling, a narrow gap in r²SCAN+rVV10 of a compound of Sb, Te, Hg or Tl can be too wide as well as too narrow."], "caution": "Some of these results are doubtful; see the notes after them.", "structure": {"cell": {"a": 6.955, "b": 11.986, "c": 7.866, "beta": 105.72}, "sites": [["Tl", "4g", 0, 0.1583, 0], ["Zr", "4h", 0, 0.3334, 0.5], ["Sn", "2c", 0, 0, 0.5], ["Se", "4i", 0.2996, 0, 0.2965], ["Se", "8j", 0.2423, 0.1782, 0.7034]], "relaxed_in": "r²SCAN+rVV10", "starting_structure": "a calculated one from the Alexandria database"}, "values": {"sites": {"Tl": {"Vzz_1e21_V_per_m2": -6.11, "asymmetry": 0.09}, "Zr": {"Vzz_1e21_V_per_m2": -0.88, "asymmetry": 0.94, "Vzz_axis": "at 48° to its shortest bond (to Se)", "isotope": "91Zr", "quadrupole_coupling_size_MHz": 3.73, "highest_NQR_line_MHz": 0.997}, "Sn": {"Vzz_1e21_V_per_m2": -2.24, "asymmetry": 0.06}, "Se1": {"Vzz_1e21_V_per_m2": 7.21, "asymmetry": 0.35}, "Se2": {"Vzz_1e21_V_per_m2": 10.8, "asymmetry": 0.41}}}, "ground_state": {"method": "r²SCAN+rVV10", "program": "dft", "energy_above_hull_meV_per_atom": 7, "magnetic_order": "none"}, "notes_on_the_results": {"notes": ["Where the asymmetry is near 1, Vzz's sign and axis say little."]}, "run_times": {"this_property": ["r²SCAN+rVV10 single point with electric field gradients (11 atoms, 144 k-points): 10 s on 16 vCPUs (AMD EPYC)."]}}